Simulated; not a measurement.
{"series": "Capture at the levels of Rh_i in silicon", "what_changes": "the charge", "about": "These values are gathered from the members' own records, and the series may have further members that aren't given here. A pair of members is compared in the methods that have both. The methods disagree on it if two put it in opposite orders, each by more than any stated margin, and it's otherwise too close to tell if one is within that margin. Signs are counted likewise. A percentage is null where the mean size is within the margin. Agreement between methods doesn't show that they're right.", "quantities": [{"quantity": "the level above the valence band, in eV", "methods_and_checks": ["DFT, in supercells of 120 to 224 sites, with the screened hybrid HSE06, r²SCAN with 1/ε∞ of exact exchange (DD-r²SCAN), the middle-range hybrid HISS and plain r²SCAN. Each has its own band edges and its own curves, along the line between the two charges' minima. A small v is a vacancy. HSE06's levels passed their lab check, missing 55 measured ones, mostly in Si, Ge and GaN, by 0.13 eV on average (10% of the gap), while HISS's and r²SCAN's failed it. HSE06's differences within a host missed by 0.14 eV, nearly their own mean size, its only three in oxides were about 0.4 eV too shallow, and no gate oxide or silicon nitride was checked."], "members": [{"member": "(+1/0)", "note": "Its own record has further notes.", "DD-r²SCAN": 0.18, "HISS": 0.36, "r²SCAN": 0.01}, {"member": "(0/-1)", "note": "Its own record has further notes.", "HSE06": 0.58, "DD-r²SCAN": 0.55, "HISS": 0.85, "r²SCAN": 0.34}]}, {"quantity": "the mean of the two charges' relaxation energies, in eV", "methods_and_checks": ["DFT, in supercells of 120 to 224 sites, with the screened hybrid HSE06, r²SCAN with 1/ε∞ of exact exchange (DD-r²SCAN), the middle-range hybrid HISS and plain r²SCAN. Each has its own band edges and its own curves, along the line between the two charges' minima. A small v is a vacancy. These missed their lab check: 20 in HSE06, mostly in GaN, were too large by 0.17 eV on average (53% of their mean), as an offset and not a factor, though changes within a host were good to 28%."], "members": [{"member": "(+1/0)", "note": "Its own record has further notes.", "HSE06": 0.05, "DD-r²SCAN": 0.04, "HISS": 0.06, "r²SCAN": 0.03}, {"member": "(0/-1)", "note": "Its own record has further notes.", "DD-r²SCAN": 0.13, "HISS": 0.23, "r²SCAN": 0.08}]}, {"quantity": "the classical barrier to capturing a hole, in eV, where the level is in the gap and the curves give one under 2.5", "methods_and_checks": ["DFT, in supercells of 120 to 224 sites, with the screened hybrid HSE06, r²SCAN with 1/ε∞ of exact exchange (DD-r²SCAN), the middle-range hybrid HISS and plain r²SCAN. Each has its own band edges and its own curves, along the line between the two charges' minima. A small v is a vacancy. These missed their lab check: half of 16 in HSE06 were 0.12 to 2.3 eV where the measured activation energy is under 0.09, so a high one doesn't show that the real capture is slow."], "members": [{"member": "(+1/0)", "note": "Its own record has further notes. HSE06's, DD-r²SCAN's and HISS's rest on an extended curve.", "HSE06": 0.03, "DD-r²SCAN": 0.04, "r²SCAN": 0.0}, {"member": "(0/-1)", "note": "Its own record has further notes. HSE06's is not found, as the level stops moving. r²SCAN's rests on an extended curve."}]}]}